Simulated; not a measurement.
{"formula": "K3NaSn3Se8", "space_group": "P4/nbm", "property": "dielectric response", "method": {"name": "r²SCAN perturbation theory for the field, and r²SCAN+rVV10 finite displacements for the vibrations, at 0 K", "program": "dft", "known_error": "In our tests against measurements, in r²SCAN, electronic permittivities of main-group and closed-shell compounds were typically 4% too high (65 crystals), and static ones under 20 were 4% off (85, mostly measured at room temperature)."}, "notes": ["The indices and the reflectance, at normal incidence, hold well below the gap and above the vibrations, and the polarisability is by Clausius and Mossotti's relation. A single permittivity is a mean over directions, and the single index and the reflectance follow from the mean electronic permittivity. The principal indices are listed lowest first, and the birefringence is their spread.", "Tensors have x along a and y in the plane of a and b, and a Born tensor is that of the atom at its site's listed position, with a row for each direction of the field. An element's sites are numbered in the structure's order.", "The listed frequencies are harmonic, at Γ and transverse, with each degenerate set given once. Stability away from Γ wasn't calculated.", "The values leave out spin–orbit coupling.", "The remaining notes are on the crystal's structure and ground state.", "The gap in r²SCAN+rVV10 is typically 20 to 30% too narrow, by our tests."], "values": {"static_permittivity": 8.54, "electronic_permittivity": 5.22, "ionic_permittivity": 3.32, "refractive_index": 2.28, "principal_refractive_indices": [2.219, 2.219, 2.412], "birefringence": 0.193, "reflectance_below_the_gap": 0.153, "electronic_polarisability_Å3_per_formula_unit": 62.8, "static_permittivity_tensor": [[7.77, 0, 0], [0, 7.77, 0], [0, 0, 10.1]], "electronic_permittivity_tensor": [[4.92, 0, 0], [0, 4.92, 0], [0, 0, 5.82]], "born_charges_e": [{"site": "K1", "mean": 1.47, "tensor": [[1.24, 0, 0], [0, 1.24, 0], [0, 0, 1.94]]}, {"site": "K2", "mean": 1.11, "tensor": [[1.33, 0.11, 0], [-0.11, 1.33, 0], [0, 0, 0.68]]}, {"site": "Na", "mean": 1.25, "tensor": [[0.88, 0, 0], [0, 0.88, 0], [0, 0, 1.99]]}, {"site": "Sn1", "mean": 2.37, "tensor": [[1.88, 0, 0], [0, 1.88, 0], [0, 0, 3.37]]}, {"site": "Sn2", "mean": 2.8, "tensor": [[2.77, 0.32, 0], [0.32, 2.77, 0], [0, 0, 2.85]]}, {"site": "Se1", "mean": -1.89, "tensor": [[-1.82, 0.42, -0.09], [0.42, -1.82, 0.09], [-0.22, 0.22, -2.02]]}, {"site": "Se2", "mean": -1.34, "tensor": [[-1.23, 0.12, -0.35], [0.12, -1.23, 0.35], [-0.23, 0.23, -1.57]]}], "infrared_active_frequencies_cm-1": [45, 50, 65, 78, 80, 92, 102, 103, 112, 127, 139, 141, 157, 183, 183, 206, 239, 245, 252, 267], "permittivity_that_each_adds": [0.07, 0.01, 0.08, 0.51, 0.09, 0.08, 0.42, 0.27, 0.02, 0.08, 0.0, 0.54, 0.12, 0.1, 0.17, 0.44, 0.16, 0.01, 0.15, 0.0], "other_optical_frequencies_cm-1": [26, 42, 48, 51, 52, 66, 67, 68, 74, 78, 78, 79, 83, 87, 87, 92, 94, 95, 95, 96, 98, 116, 117, 120, 128, 130, 132, 140, 159, 176, 177, 180, 186, 201, 201, 208, 235, 235, 244, 246, 258, 263], "highest_polar_longitudinal_frequency_cm-1": 268}, "structure": {"origin_choice": 2, "cell": {"a": 8.1, "c": 13.712}, "sites": [["K", "2a", 0.25, 0.25, 0], ["K", "4g", 0.25, 0.25, 0.2743], ["Na", "2c", 0.75, 0.25, 0], ["Sn", "2d", 0.75, 0.25, 0.5], ["Sn", "4h", 0.75, 0.25, 0.2445], ["Se", "8m", 0.0671, 0.9329, 0.145], ["Se", "8m", 0.0837, 0.9163, 0.6232]], "relaxed_in": "r²SCAN+rVV10", "starting_structure": "a measured one from the Crystallography Open Database"}, "ground_state": {"method": "r²SCAN+rVV10", "program": "dft", "energy_above_hull_meV_per_atom": 0, "magnetic_order": "none"}, "notes_on_the_results": {"notes": ["Of the 3.32 that the ions add to the mean permittivity, 0.54 comes from the vibration at 141 cm⁻¹ (kinetic energy 70% K and 28% Se), 0.51 from that at 78 cm⁻¹ (87% K) and 0.44 from that at 206 cm⁻¹ (44% Se, 42% Na and 14% Sn). The polar vibrations' mean frequency, weighted by what each adds and taken over inverse squares, is 113 cm⁻¹. That leaves out those under 65 cm⁻¹, which together add only 0.08.", "The lowest optical vibration's kinetic energy is 57% Se and 32% Sn, and the highest one's 56% Sn and 43% Se.", "The structure's symmetry forbids piezoelectricity."]}, "run_times": {"this_property": ["r²SCAN+rVV10 finite-difference Γ-point phonons with their ground state (30 atoms, 16 k-points): 6.2 min on 16 vCPUs (Intel Xeon).", "r²SCAN DFPT permittivity and Born charges with their ground state (30 atoms, 16 k-points, further k-points of its own for the field's response): 78 s on 16 vCPUs (Intel Xeon).", "Together these used 2.0 vCPU-hours."]}}